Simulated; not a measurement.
{"material": "amorphous SiO₂/largely crystalline HfO₂ with an oxide layer of 75% Ba and 25% La", "family": "dipole layers between amorphous silica and largely crystalline hafnia", "design": {"dopant": "Ba", "codopant": "La", "share": 25}, "added_cations_1e14_per_cm2": {"Ba": 5.44, "La": 1.81}, "method": "Learned potentials made this structure. NEP89 quenched the two films, and PET-MAD relaxed them, and then, with every mass set to 25 u, melted the middle of the stack at 5000 K, held it at 3200 K for 4.5 ps, cooled it to 1400 K in 9 ps and then to 100 K, and relaxed it. r²SCAN at 500 eV (PAW, Γ point, dipole correction) then relaxed it for up to 12 steps, towards 0.12 eV/Å. Atoms tagged 0 stayed where the potentials put them, and those tagged 2 moved as one body. The undoped stacks' and crystalline oxides' values were calculated beforehand in the DFT code, with the same PAW files. A threshold shift is the vacuum step of a blank, which is the same stack with a layer of HfO₂, less this stack's.", "check_against_measurements": "This method missed its check: for six elements, differences between mean shifts were 0.32 V off, where 0.25 was allowed and predicting no change gives 0.44. That supports a large change's direction, and not its size. The other quantities are unchecked. No measured shift was compared for Ba.", "limits": "There is no silicon channel, gate metal or fixed charge, and the layer was put at the interface by hand. The potentials have no explicit long-range electrostatics. PET-MAD's energies favour large dipoles more than r²SCAN's do, so it probably exaggerates differences between layers. The slab's free faces can set its gap. The melt's height is fixed by an assumed volume for each oxide, which the added thickness mostly repeats.", "note": "This is one small glass. Its step scatters from glass to glass by 0.6 to 1.2 V, depending on the layer, so only the mean of many is a prediction. A state's shares are as the DFT code divides it among the atoms, and another division would give other shares.", "zero_of_the_shifts": "The blank only adds HfO₂ to HfO₂, which should shift nothing, yet its vacuum step lies 0.26 ± 0.05 V from that of the stack with no layer, for an unknown cause. So the zero of these shifts is unsure by about that much, and those from the blank were mostly more negative than the measured ones.", "threshold_shift_of_all_cells_V": {"mean": -1.266, "standard_error": 0.076, "cells": 128, "mean_from_the_stack_with_no_layer": -1.001}, "r2SCAN": {"vacuum_step_hafnia_less_silica_eV": -0.862, "slab_gap_eV": 4.074, "highest_filled_state_shares": {"Si": 0.0, "O": 0.88, "Hf": 0.01, "Ba": 0.03, "La": 0.08}, "lowest_empty_state_shares": {"Si": 0.0, "O": 0.39, "Hf": 0.61, "Ba": 0.0, "La": 0.0}, "threshold_shift_V": -0.97, "largest_force_left_eV_per_angstrom": 0.105, "dopants": {"Ba": {"effective_coordination_number": 5.95, "oxygen_bond_angstrom": 2.747, "share_of_its_oxygens_on_Si": 0.52, "share_of_its_oxygens_on_Hf": 0.48}, "La": {"effective_coordination_number": 4.82, "oxygen_bond_angstrom": 2.39, "share_of_its_oxygens_on_Si": 0.25, "share_of_its_oxygens_on_Hf": 0.75}}, "Si_O_Si_bridges": 44, "oxygens_on_one_Si": 8, "O_O_bonds": 0}, "structure_from_the_learned_potentials": {"cell_angstrom": [10.5, 10.5, 30.0], "elements": "Si O O O O Si O Si O O O O O O O O Si O O O O Si Si O Si Si Si Si O O O O O O O O O Si O O O Si Si O O O Si O Si Si Si Si O O Si O O O O O O O Si Si O O Si Si O Si O O Hf O O O Hf O O Hf O Hf Hf Hf O O O Hf Hf Hf O O O O O O O O O O O Hf O Hf Hf O O O Hf Hf O Hf O Hf O O O O O Hf Hf O O O O O Hf O O O O Hf Hf O Hf O O O O O O O Hf Hf O Ba Ba O O La Ba Ba Ba O O O La O O O Ba", "tags": "11111001100110100000000001110111011111111100100110011011011010110000000121211111112121121212121212212222112111111121222221222111221221112222122211111111111111111", "positions_angstrom": [[0.4, 0.394, 11.704], [6.453, 4.353, 11.81], [5.733, 0.016, 12.748], [0.462, 5.684, 12.404], [4.138, 0.116, 10.541], [8.188, 0.898, 6.974], [1.486, 5.811, 5.325], [4.196, 0.126, 12.185], [2.781, 3.155, 17.052], [5.612, 6.841, 7.321], [10.018, 4.666, 8.584], [8.015, 3.123, 10.009], [8.657, 4.378, 13.321], [2.063, 1.444, 7.945], [8.686, 9.044, 10.602], [3.98, 1.221, 5.996], [5.26, 0.381, 6.567], [0.76, 6.857, 7.64], [5.217, 0.581, 8.167], [10.128, 4.132, 6.078], [8.543, 2.496, 7.3], [6.962, 6.324, 8.12], [1.515, 7.2, 6.234], [6.756, 0.891, 6.162], [4.861, 9.972, 9.276], [1.895, 5.31, 11.578], [9.484, 2.438, 10.361], [7.014, 0.632, 13.542], [9.312, 0.175, 5.999], [3.745, 1.634, 12.602], [8.607, 5.537, 10.982], [2.97, 6.311, 12.166], [3.102, 7.544, 6.448], [0.027, 9.446, 12.36], [3.439, 9.365, 12.765], [1.177, 1.372, 12.722], [6.242, 9.348, 9.889], [1.599, 2.881, 15.927], [1.29, 0.111, 10.349], [10.364, 1.878, 9.113], [6.517, 5.436, 9.428], [7.089, 3.769, 13.221], [1.259, 4.335, 6.038], [4.125, 8.691, 8.582], [1.565, 5.54, 9.97], [7.865, 5.227, 7.254], [2.407, 1.551, 6.314], [8.522, 7.618, 12.951], [9.611, 4.861, 12.072], [0.943, 5.465, 8.461], [9.067, 4.085, 7.333], [7.74, 9.154, 9.304], [7.315, 2.167, 13.065], [0.387, 9.993, 7.864], [8.915, 8.957, 12.221], [6.976, 0.586, 15.137], [1.448, 0.438, 5.618], [8.213, 10.147, 13.094], [0.551, 4.111, 15.796], [7.754, 7.709, 8.553], [10.196, 3.546, 11.299], [8.077, 10.421, 8.319], [7.391, 4.578, 10.489], [2.394, 2.453, 12.928], [0.643, 8.482, 5.681], [5.111, 9.277, 6.242], [0.287, 9.986, 6.241], [4.492, 8.036, 7.126], [2.027, 2.975, 5.581], [0.948, 0.635, 8.865], [1.867, 4.512, 7.541], [9.487, 1.112, 11.306], [8.455, 9.724, 23.137], [6.538, 3.114, 17.332], [4.574, 9.717, 24.623], [8.662, 0.892, 18.891], [9.922, 0.875, 20.542], [5.863, 2.69, 20.656], [8.618, 9.718, 21.017], [2.637, 6.27, 19.076], [3.693, 8.047, 18.912], [4.666, 8.134, 20.643], [0.62, 0.962, 24.234], [4.559, 7.898, 16.921], [7.34, 0.975, 22.854], [9.168, 6.1, 20.648], [6.982, 4.585, 19.687], [5.872, 0.97, 24.247], [7.407, 6.322, 18.803], [3.212, 6.208, 23.143], [3.48, 9.783, 21.104], [1.765, 9.71, 24.661], [6.064, 0.965, 18.877], [4.574, 6.212, 24.624], [3.489, 6.266, 20.996], [1.767, 6.207, 24.662], [3.353, 1.147, 18.908], [7.02, 6.224, 24.675], [1.77, 2.709, 24.66], [0.877, 7.309, 19.173], [4.624, 4.468, 22.659], [0.623, 7.961, 24.238], [4.621, 0.965, 22.662], [0.622, 4.46, 24.237], [2.488, 2.935, 19.202], [0.793, 1.534, 16.264], [4.578, 2.72, 24.616], [5.698, 6.288, 17.84], [7.303, 2.66, 19.125], [9.964, 8.076, 20.43], [0.523, 9.803, 20.107], [4.639, 0.96, 20.473], [2.969, 6.34, 17.093], [9.978, 4.187, 20.286], [9.867, 0.974, 22.65], [3.373, 2.699, 21.02], [9.872, 7.969, 22.654], [4.625, 7.96, 22.665], [9.825, 9.724, 24.608], [5.871, 4.47, 24.249], [8.458, 6.224, 23.143], [3.932, 4.491, 19.08], [7.343, 7.972, 22.857], [7.02, 2.721, 24.669], [7.017, 9.721, 24.666], [6.256, 9.002, 17.587], [5.19, 4.666, 20.644], [5.965, 9.664, 20.588], [2.094, 0.96, 22.846], [9.826, 6.218, 24.616], [8.708, 2.67, 20.994], [8.456, 2.724, 23.138], [3.21, 9.711, 23.144], [8.523, 8.133, 18.991], [7.29, 9.836, 19.134], [0.711, 2.358, 20.082], [9.869, 4.472, 22.653], [2.098, 7.959, 22.853], [7.342, 4.477, 22.858], [2.094, 4.46, 22.848], [9.146, 3.767, 18.587], [9.828, 2.72, 24.61], [5.873, 7.967, 24.252], [3.21, 2.712, 23.139], [6.257, 4.17, 14.495], [8.801, 2.66, 15.95], [4.817, 0.988, 16.546], [2.283, 3.753, 11.965], [5.156, 7.022, 15.226], [0.092, 5.991, 17.068], [1.736, 7.964, 13.959], [5.249, 7.237, 12.637], [8.037, 8.235, 15.487], [6.057, 6.655, 20.523], [8.348, 6.086, 17.076], [0.084, 7.931, 15.991], [4.958, 4.693, 16.413], [2.479, 2.838, 14.503], [3.45, 9.341, 16.227], [1.251, 4.716, 19.303], [1.357, 9.791, 17.591]]}, "structure_after_r2SCAN": {"cell_angstrom": [10.5, 10.5, 30.0], "elements": "Si O O O O Si O Si O O O O O O O O Si O O O O Si Si O Si Si Si Si O O O O O O O O O Si O O O Si Si O O O Si O Si Si Si Si O O Si O O O O O O O Si Si O O Si Si O Si O O Hf O O O Hf O O Hf O Hf Hf Hf O O O Hf Hf Hf O O O O O O O O O O O Hf O Hf Hf O O O Hf Hf O Hf O Hf O O O O O Hf Hf O O O O O Hf O O O O Hf Hf O Hf O O O O O O O Hf Hf O Ba Ba O O La Ba Ba Ba O O O La O O O Ba", "tags": "11111001100110100000000001110111011111111100100110011011011010110000000121211111112121121212121212212222112111111121222221222111221221112222122211111111111111111", "positions_angstrom": [[0.371, 0.327, 11.67], [6.435, 4.352, 11.732], [5.817, 0.126, 12.544], [0.462, 5.657, 12.383], [4.103, 0.166, 10.486], [8.188, 0.898, 6.974], [1.486, 5.811, 5.325], [4.239, 0.142, 12.123], [2.523, 3.379, 16.875], [5.612, 6.841, 7.321], [10.018, 4.666, 8.584], [8.027, 3.115, 9.96], [8.591, 4.476, 13.306], [2.063, 1.444, 7.945], [8.674, 9.068, 10.593], [3.98, 1.221, 5.996], [5.26, 0.381, 6.567], [0.76, 6.857, 7.64], [5.217, 0.581, 8.167], [10.128, 4.132, 6.078], [8.543, 2.496, 7.3], [6.962, 6.324, 8.12], [1.515, 7.2, 6.234], [6.756, 0.891, 6.162], [4.861, 9.972, 9.276], [1.896, 5.288, 11.561], [9.477, 2.417, 10.363], [7.014, 0.711, 13.462], [9.312, 0.175, 5.999], [3.739, 1.615, 12.623], [8.626, 5.523, 10.935], [2.992, 6.251, 12.16], [3.102, 7.544, 6.448], [-0.011, 9.392, 12.351], [3.577, 9.332, 12.696], [1.18, 1.309, 12.651], [6.232, 9.34, 9.883], [1.38, 3.01, 15.751], [1.267, 0.045, 10.322], [10.384, 1.889, 9.116], [6.516, 5.434, 9.409], [7.047, 3.832, 13.167], [1.259, 4.335, 6.038], [4.125, 8.691, 8.582], [1.563, 5.554, 9.958], [7.865, 5.227, 7.254], [2.407, 1.551, 6.314], [8.302, 7.677, 12.898], [9.597, 4.86, 12.068], [0.943, 5.465, 8.461], [9.067, 4.085, 7.333], [7.733, 9.156, 9.3], [7.373, 2.245, 13.034], [0.387, 9.993, 7.864], [8.855, 8.983, 12.219], [6.83, 0.664, 15.047], [1.448, 0.438, 5.618], [8.248, 10.221, 13.114], [0.333, 4.22, 15.514], [7.754, 7.709, 8.553], [10.148, 3.503, 11.349], [8.077, 10.421, 8.319], [7.405, 4.569, 10.445], [2.359, 2.426, 12.846], [0.643, 8.482, 5.681], [5.111, 9.277, 6.242], [0.287, 9.986, 6.241], [4.492, 8.036, 7.126], [2.027, 2.975, 5.581], [0.948, 0.635, 8.865], [1.867, 4.512, 7.541], [9.472, 1.066, 11.262], [8.108, 9.939, 22.904], [6.21, 3.314, 17.162], [4.227, 9.932, 24.39], [8.33, 1.114, 18.653], [9.587, 1.089, 20.313], [5.499, 2.906, 20.449], [8.271, 9.944, 20.78], [2.318, 6.463, 18.856], [3.392, 8.236, 18.667], [4.339, 8.34, 20.422], [0.273, 1.177, 24.001], [4.326, 8.058, 16.738], [6.993, 1.19, 22.621], [8.832, 6.317, 20.406], [6.67, 4.783, 19.522], [5.525, 1.185, 24.015], [7.165, 6.483, 18.599], [2.865, 6.423, 22.91], [3.132, 9.985, 20.864], [1.418, 9.925, 24.429], [5.732, 1.164, 18.686], [4.228, 6.426, 24.392], [3.153, 6.492, 20.771], [1.42, 6.422, 24.429], [3.025, 1.341, 18.672], [6.673, 6.438, 24.443], [1.423, 2.924, 24.428], [0.563, 7.508, 18.966], [4.278, 4.682, 22.427], [0.276, 8.176, 24.006], [4.274, 1.18, 22.429], [0.275, 4.675, 24.004], [2.158, 3.128, 18.985], [0.575, 1.686, 16.168], [4.23, 2.934, 24.384], [5.441, 6.451, 17.639], [6.95, 2.861, 18.95], [9.637, 8.289, 20.194], [0.181, 10.016, 19.899], [4.291, 1.159, 20.25], [2.649, 6.533, 16.87], [9.659, 4.394, 20.066], [9.52, 1.189, 22.417], [3.008, 2.888, 20.795], [9.525, 8.184, 22.422], [4.278, 8.175, 22.432], [9.478, 9.939, 24.375], [5.524, 4.685, 24.017], [8.111, 6.438, 22.91], [3.602, 4.704, 18.883], [6.996, 8.187, 22.624], [6.673, 2.936, 24.437], [6.67, 9.936, 24.434], [5.95, 9.212, 17.377], [4.868, 4.898, 20.425], [5.627, 9.867, 20.38], [1.747, 1.175, 22.613], [9.479, 6.433, 24.383], [8.376, 2.877, 20.765], [8.109, 2.939, 22.906], [2.864, 9.926, 22.912], [8.205, 8.354, 18.755], [6.965, 10.05, 18.941], [0.371, 2.568, 19.849], [9.522, 4.687, 22.421], [1.751, 8.174, 22.62], [6.995, 4.692, 22.626], [1.747, 4.674, 22.615], [8.808, 4.013, 18.379], [9.481, 2.935, 24.377], [5.526, 8.182, 24.019], [2.863, 2.927, 22.906], [6.121, 4.236, 14.369], [8.58, 2.782, 15.904], [4.567, 1.15, 16.315], [2.264, 3.704, 11.857], [4.812, 7.101, 15.046], [-0.136, 6.128, 16.783], [1.881, 7.988, 14.0], [5.319, 7.178, 12.527], [7.9, 8.483, 15.42], [5.742, 6.884, 20.282], [8.114, 6.299, 16.877], [-0.086, 8.108, 15.817], [4.669, 4.858, 16.199], [2.358, 2.866, 14.405], [3.22, 9.477, 15.977], [0.915, 4.918, 19.055], [1.178, 9.927, 17.46]]}, "run_times": ["melt and quench of 2 cells with the learned potential PET-MAD, 64 runs (161 atoms): 2,527 to 5,559 s each on 4 vCPUs (AMD EPYC, Intel Xeon).", "r²SCAN relaxation, 128 runs (161 atoms): 138 to 1,475 s each on 16 vCPUs (AMD EPYC, Intel Xeon).", "HSE06 single point, 4 runs (161 atoms): 414 to 770 s each on 16 vCPUs (AMD EPYC, Intel Xeon)."]}